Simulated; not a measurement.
{"formula": "Fr2NpO4", "space_group": "I4/mmm", "property": "relaxed structure and formation energy", "method": {"name": "r²SCAN+U (U = 1 eV on Np)", "program": "dft", "known_error": "On 18 oxides and halides of Np and Pu in our tests, each left out of the fit of its elements' energies, it missed measured formation enthalpies by 0.04 eV per atom on average, but, partly against estimated enthalpies, it put some halides 0.05 to 0.27 too low."}, "notes": ["DFT took every step of the relaxation. No distortion of lower symmetry was looked for, except any that an order of spins or orbitals brings, so the crystal may be unstable against one.", "The values with spin–orbit coupling rest on a further run, with no atom moved and the spins started along c. All the others leave it out.", "The hull is built from a list of measured and predicted phases of these elements, in the same method. Most of those were relaxed by a learned potential and then loosely by DFT, which in a few left the potential's cell as it was.", "The energies of the metals with a U, and of O₂, F₂ and Cl₂, each have a shift that is fitted to measured formation enthalpies.", "A label such as O1 counts that element's sites, in the structure's order.", "The formation energy is relative to bcc Fr (a calculated form, as the solid has never been made), Np's fitted energy and O₂'s fitted energy.", "Our list of phases has no other structure of this formula, so none was compared.", "Nearly all the compounds of Fr from which the hull is built are copies of like elements' compounds, so a missing competing phase is likelier than usual.", "The moments on neptunium are the spins alone, without the orbital moment, which opposes the spin and is usually as large or larger. The real moments on neptunium, and their order, may be quite different, or they may vanish.", "Francium and neptunium have no stable isotopes, so this crystal is radioactive.", "Its gap is called direct or indirect in the zone of the magnetic cell, which is twice as large as the crystal's primitive cell and folds its bands.", "The formation energy isn't corrected for spin–orbit coupling.", "In our tests on NpO₂ and PuO₂, the gap in r²SCAN+U was 0.9 to 1.4 eV too narrow (against the measured gaps in McCleskey et al., J. Appl. Phys. 113, 013515, 2013).", "With spin–orbit coupling a gap in r²SCAN+U is usually too narrow, so it needn't be nearer the real one than the gap without.", "r²SCAN+U can choose the wrong magnetic order, or give one to a crystal that really has none."], "caution": "Some of these results are doubtful; see the notes after them.", "values": {"formation_energy_eV_per_atom": -2.589, "energy_above_hull_meV_per_atom": 0, "band_gap_eV": 2.07, "gap_is_direct": true, "least_direct_gap_eV": 2.07, "density_g_per_cm3": 8.25, "volume_Å3_per_atom": 21.48, "magnetic_order": "antiferromagnetic", "kind_of_order_is_decided_in_this_method": true, "net_moment_μB_per_formula_unit": 0.0, "band_gap_with_spin_orbit_eV": 1.32, "dimensions_of_bonding": 3, "is_polar": false, "nearest_neighbours_Å": {"Np–O": 1.89, "Fr–O": 3.15}, "neighbours": {"Fr": "9 O (4 at 3.15, 4 at 3.25 and 1 at 3.48 Å)", "Np": "6 O (2 at 1.89 and 4 at 2.20 Å, the nearest two 180° apart) [NpO₆ octahedron, uneven bonds]", "O1": "2 Np at 2.20 Å (180° apart) and 4 Fr at 3.25 Å", "O2": "1 Np at 1.89 Å and 5 Fr (4 at 3.15 and 1 at 3.48 Å)"}, "shortest_distances_of_other_pairs_Å": {"Fr–Np": 3.93}, "lowest_mixture_of_other_formulas": [{"formula": "Fr2Np2O7", "space_group": "C2/m", "share_of_atoms": 0.524, "formation_energy_eV_per_atom": -2.738, "structure_is_by_analogy": true}, {"formula": "Fr4NpO5", "space_group": "I4", "share_of_atoms": 0.476, "formation_energy_eV_per_atom": -2.166, "structure_is_by_analogy": true}], "energy_above_that_mixture_meV_per_atom": -124}, "structure": {"cell": {"a": 4.4, "c": 15.528}, "sites": [["Fr", "4e", 0, 0, 0.3458], ["Np", "2a", 0, 0, 0], ["O", "4c", 0, 0.5, 0], ["O", "4e", 0, 0, 0.1218]], "relaxed_in": "r²SCAN+U (U = 1 eV on Np)", "before_relaxation": {"source": "a guess, made by putting other elements into another crystal's structure, with its cell estimated from like compounds, by learned potentials and a fit to DFT's volumes", "space_group": "I4/mmm", "cell": {"a": 4.444, "c": 15.305}, "sites": [["Fr", "4e", 0, 0, 0.3442], ["Np", "2a", 0, 0, 0], ["O", "4c", 0, 0.5, 0], ["O", "4e", 0, 0, 0.1272]]}}, "notes_on_the_results": {"notes": ["Through its 6 O, Np shares corners with 4 Np (Np–O–Np 180°). That count leaves out Fr.", "The relaxed crystal is itself among the listed phases, one built by analogy with a form of Cs₂NpO₄.", "Occupations of the f shells' natural orbitals, out of 1 for each spin, with U = 1 eV on Np: Np, majority 1.00, 0.53, 0.28 × 2, 0.15 × 2, 0.10 and minority 0.44, 0.21 × 2, 0.13 × 2, 0.10, 0.00. These 5f orbitals are found without spin–orbit coupling, which would mix them, so the real states are combinations of them.", "The electrons with a U may settle in several states, and this is the lowest that a search found in this cell."]}, "run_times": {"relaxation_and_ground_state": ["r²SCAN+U single point, 14 runs: from 9 s (7 atoms, 75 k-points, light settings) to 48 s (7 atoms, 75 k-points, spin-polarised) on 4 vCPUs (Intel Xeon), summing to 6.3 min.", "r²SCAN+U single point (14 atoms, 144 k-points, spin-polarised): 35 s on 16 vCPUs (Intel Xeon).", "r²SCAN+U search for the lowest filling of the orbitals, 2 runs (spin-polarised, light settings): 26 s (14 atoms, 15 k-points) and 75 s (7 atoms, 25 k-points) on 4 vCPUs (Intel Xeon).", "r²SCAN+U relaxation (7 atoms, 75 k-points, spin-polarised, 8 steps): 1.8 min on 4 vCPUs (Intel Xeon).", "r²SCAN+U single point with band energies, 2 runs (14 atoms, 144 k-points, spin-polarised): 42 s (bands at 8 k-points) and 51 s (bands at 63 k-points) on 16 vCPUs (Intel Xeon).", "r²SCAN+U single point with band energies (14 atoms, 24 k-points, bands at 10 k-points, spin-polarised): 62 s on 4 vCPUs (Intel Xeon).", "r²SCAN+U+SOC single point with band energies, 2 runs (14 atoms, 24 k-points): 1.8 min (bands at 10 k-points) and 5.7 min (with a search for the band edges over many further k-points) on 16 vCPUs (Intel Xeon).", "Together these used 3.3 vCPU-hours."]}}